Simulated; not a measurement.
{"material": "amorphous SiO₂/largely crystalline HfO₂ with an oxide layer of 75% Lu and 25% Dy", "family": "dipole layers between amorphous silica and largely crystalline hafnia", "design": {"dopant": "Dy", "codopant": "Lu", "share": 75}, "added_cations_1e14_per_cm2": {"Dy": 1.81, "Lu": 5.44}, "method": "Learned potentials made this structure. NEP89 quenched the two films, and PET-MAD relaxed them, and then, with every mass set to 25 u, melted the middle of the stack at 5000 K, held it at 3200 K for 4.5 ps, cooled it to 1400 K in 9 ps and then to 100 K, and relaxed it. r²SCAN in our DFT code at 500 eV (PAW, Γ point, dipole correction) then relaxed it for up to 12 steps, towards 0.12 eV/Å. Atoms tagged 0 stayed where the potentials put them, and those tagged 2 moved as one body. The undoped stacks' and crystalline oxides' values were calculated beforehand in our DFT code, with the same PAW files. A threshold shift is the vacuum step of a blank, which is the same stack with a layer of HfO₂, less this stack's. The learned potential is poor for open 4f shells, so it melted Y in place of Dy, and only the DFT relaxation tells the two apart. There Dy is trivalent, with its 4f electrons held in the core, so their levels are left out of the gap.", "check_against_measurements": "This method missed its check: for six elements, differences between mean shifts were 0.32 V off, where 0.25 was allowed and predicting no change gives 0.44. That supports a large change's direction, and not its size. The other quantities are unchecked. Measured with Dy alone, in other stacks: about −0.25 V from a 1 nm cap, of which an unknown share reached the interface (Van Elshocht et al., Journal of Vacuum Science and Technology B 27, 209, 2009). No measured shift was compared for Lu.", "limits": "There is no silicon channel, gate metal or fixed charge, and the layer was put at the interface by hand. The potentials have no explicit long-range electrostatics. PET-MAD's energies favour large dipoles more than r²SCAN's do, so it probably exaggerates differences between layers. The slab's free faces can set its gap. The melt's height is fixed by an assumed volume for each oxide, which the added thickness mostly repeats.", "note": "This is one small glass. Its step scatters from glass to glass by 0.6 to 1.2 V, depending on the layer, so only the mean of many is a prediction. A state's shares are as our DFT code divides it among the atoms, and another division would give other shares.", "caution": "Some of these results are doubtful; see the notes after them.", "zero_of_the_shifts": "The blank only adds HfO₂ to HfO₂, which should shift nothing, yet its vacuum step lies 0.26 ± 0.05 V from that of the stack with no layer, for an unknown cause. So the zero of these shifts is unsure by about that much, and those from the blank were mostly more negative than the measured ones.", "threshold_shift_of_all_cells_V": {"mean": -0.384, "standard_error": 0.072, "cells": 127, "mean_from_the_stack_with_no_layer": -0.117}, "r2SCAN": {"vacuum_step_hafnia_less_silica_eV": -1.152, "slab_gap_eV": 4.147, "highest_filled_state_shares": {"Si": 0.0, "O": 0.93, "Hf": 0.04, "Dy": 0.0, "Lu": 0.02}, "lowest_empty_state_shares": {"Si": 0.0, "O": 0.39, "Hf": 0.6, "Dy": 0.0, "Lu": 0.0}, "threshold_shift_V": -0.823, "largest_force_left_eV_per_angstrom": 0.096, "dopants": {"Dy": {"effective_coordination_number": 5.65, "oxygen_bond_angstrom": 2.284, "share_of_its_oxygens_on_Si": 0.5, "share_of_its_oxygens_on_Hf": 0.58}, "Lu": {"effective_coordination_number": 5.92, "oxygen_bond_angstrom": 2.258, "share_of_its_oxygens_on_Si": 0.62, "share_of_its_oxygens_on_Hf": 0.46}}, "Si_O_Si_bridges": 39, "oxygens_on_one_Si": 18, "O_O_bonds": 0}, "structure_from_the_learned_potentials": {"cell_angstrom": [10.5, 10.5, 29.0], "elements": "Si Si O O O Si O Si Si O O Si O O Si O O O O O O Si O O Si Si Si Si O O O Si O O O O Si O Si O O O O O Si O O O Si O O Si O Si O O Si O O O Si O Si O O O O O Si O Si O O O O Hf O Hf O Hf O O Hf O Hf Hf O O Hf O O O Hf O Hf O Hf O O O Hf O Hf O Hf Hf O Hf O O O O O O O O O O O O Hf O O O O Hf Hf O O Hf O O O Hf Hf Hf O Hf O O Hf O O O O Dy O O Lu Lu O O Lu Dy O Lu Lu O O O O Lu O O", "tags": "01101100010001111011011010111101100111011111110010010011101000001100010021211111222212222112121221111122111221211121212122121212122221222111221111111111111111111111", "positions_angstrom": [[5.265, 9.789, 6.316], [7.533, 5.788, 9.356], [0.749, 5.92, 13.98], [4.364, 3.748, 6.721], [8.559, 5.236, 10.488], [3.45, 1.516, 13.974], [2.082, 4.79, 7.372], [4.171, 7.804, 8.33], [0.012, 1.104, 7.043], [8.668, 8.907, 12.493], [4.382, 6.175, 8.049], [0.307, 8.926, 6.052], [2.952, 1.602, 7.526], [2.938, 1.41, 12.448], [9.39, 9.38, 11.107], [4.128, 4.342, 18.039], [7.797, 1.661, 12.748], [5.263, 8.869, 7.694], [9.628, 2.846, 10.996], [0.925, 8.913, 13.801], [6.665, 4.502, 8.842], [5.391, 7.444, 11.012], [1.786, 2.93, 9.269], [0.81, 10.486, 6.155], [1.564, 8.767, 12.309], [8.231, 9.89, 6.289], [1.476, 5.679, 12.52], [7.898, 5.743, 15.632], [5.345, 4.382, 13.607], [3.02, 9.401, 12.073], [0.596, 0.721, 8.541], [8.519, 0.151, 16.058], [9.769, 1.135, 15.864], [3.448, 6.298, 5.68], [4.139, 8.991, 5.39], [0.5, 9.484, 11.312], [3.566, 0.3, 11.411], [8.202, 10.073, 17.581], [2.056, 1.378, 8.859], [5.155, 0.316, 11.428], [1.735, 7.186, 11.964], [2.839, 4.768, 12.476], [6.582, 6.864, 10.1], [4.796, 6.233, 11.954], [9.92, 4.353, 10.434], [7.182, 2.45, 10.38], [1.498, 8.148, 5.261], [10.365, 4.466, 8.848], [8.381, 1.829, 11.233], [6.758, 9.815, 5.63], [2.825, 8.132, 7.471], [6.005, 3.313, 9.757], [8.307, 6.558, 8.141], [2.994, 7.885, 5.864], [4.273, 7.984, 9.945], [2.867, 0.548, 9.964], [4.447, 4.652, 12.244], [8.932, 0.849, 6.68], [9.211, 8.316, 9.885], [9.318, 9.075, 5.362], [3.603, 5.219, 6.941], [0.397, 2.699, 6.933], [4.455, 2.186, 7.328], [5.073, 0.924, 6.491], [4.979, 3.826, 10.944], [0.462, 4.993, 11.469], [5.297, 2.321, 8.727], [10.45, 8.149, 7.47], [1.056, 3.74, 8.041], [6.368, 6.108, 16.068], [9.045, 8.014, 8.3], [8.076, 9.159, 7.722], [2.087, 5.669, 23.68], [5.902, 8.321, 12.27], [9.082, 5.668, 23.676], [9.331, 8.298, 17.54], [5.645, 2.969, 16.257], [3.798, 5.762, 19.57], [0.144, 2.396, 18.505], [7.209, 0.38, 19.497], [9.076, 2.859, 23.736], [2.081, 0.418, 23.686], [0.334, 1.71, 23.314], [0.338, 0.456, 21.73], [9.049, 3.71, 18.034], [9.089, 9.548, 22.216], [9.087, 0.42, 23.687], [0.333, 3.183, 21.927], [3.835, 6.958, 23.312], [3.675, 1.837, 17.812], [5.537, 4.54, 20.125], [5.584, 8.108, 23.739], [7.091, 5.943, 19.608], [5.58, 0.418, 23.672], [4.045, 4.195, 15.804], [7.342, 0.451, 21.73], [2.085, 4.296, 22.208], [9.114, 4.779, 19.932], [2.06, 4.443, 19.928], [2.145, 4.012, 16.487], [5.744, 2.966, 18.41], [5.614, 9.72, 20.108], [9.08, 4.294, 22.21], [7.32, 5.705, 21.73], [0.478, 5.876, 19.683], [4.02, 0.487, 19.468], [7.838, 2.228, 18.726], [5.578, 4.298, 22.212], [2.087, 2.86, 23.736], [7.936, 7.401, 18.582], [2.085, 8.11, 23.738], [9.176, 9.208, 15.5], [2.091, 9.736, 20.046], [7.181, 0.611, 15.275], [7.339, 8.429, 21.927], [3.689, 9.428, 17.783], [5.58, 5.666, 23.69], [9.115, 10.178, 20.053], [3.822, 0.449, 21.724], [0.197, 5.046, 17.848], [5.585, 9.54, 22.209], [5.577, 2.858, 23.736], [2.924, 6.698, 17.731], [3.836, 8.425, 21.919], [5.353, 6.93, 19.115], [3.83, 1.709, 23.306], [2.147, 3.105, 18.339], [3.832, 3.173, 21.911], [5.462, 1.844, 20.041], [7.334, 6.958, 23.314], [0.338, 8.429, 21.917], [0.339, 5.706, 21.725], [7.327, 3.178, 21.917], [0.454, 0.621, 19.598], [0.337, 6.962, 23.308], [2.086, 9.546, 22.21], [3.839, 5.702, 21.728], [1.964, 8.417, 18.462], [5.848, 0.68, 17.961], [0.031, 7.68, 19.021], [7.33, 1.712, 23.308], [9.09, 8.108, 23.739], [2.205, 7.01, 20.034], [7.183, 4.59, 18.164], [0.944, 8.06, 16.545], [4.855, 7.523, 17.018], [3.799, 6.134, 15.285], [2.226, 1.676, 19.806], [0.901, 10.151, 15.649], [6.467, 10.292, 12.966], [0.605, 10.044, 17.897], [8.346, 4.168, 15.853], [5.615, 6.899, 14.04], [6.94, 2.77, 14.52], [2.814, 0.483, 15.084], [9.574, 7.648, 14.029], [1.41, 5.983, 16.102], [3.249, 3.0, 14.474], [9.142, 6.687, 16.164], [5.397, 8.762, 15.24], [5.073, 1.166, 14.072], [4.878, 0.262, 16.166], [7.811, 6.263, 14.053], [8.756, 0.333, 10.72]]}, "structure_after_r2SCAN": {"cell_angstrom": [10.5, 10.5, 29.0], "elements": "Si Si O O O Si O Si Si O O Si O O Si O O O O O O Si O O Si Si Si Si O O O Si O O O O Si O Si O O O O O Si O O O Si O O Si O Si O O Si O O O Si O Si O O O O O Si O Si O O O O Hf O Hf O Hf O O Hf O Hf Hf O O Hf O O O Hf O Hf O Hf O O O Hf O Hf O Hf Hf O Hf O O O O O O O O O O O O Hf O O O O Hf Hf O O Hf O O O Hf Hf Hf O Hf O O Hf O O O O Dy O O Lu Lu O O Lu Dy O Lu Lu O O O O Lu O O", "tags": "01101100010001111011011010111101100111011111110010010011101000001100010021211111222212222112121221111122111221211121212122121212122221222111221111111111111111111111", "positions_angstrom": [[5.265, 9.789, 6.316], [7.543, 5.778, 9.337], [0.888, 5.989, 13.838], [4.364, 3.748, 6.721], [8.555, 5.235, 10.491], [3.599, 1.599, 13.802], [2.082, 4.79, 7.372], [4.171, 7.804, 8.33], [0.012, 1.104, 7.043], [8.785, 8.994, 12.422], [4.382, 6.175, 8.049], [0.307, 8.926, 6.052], [2.952, 1.602, 7.526], [3.076, 1.474, 12.284], [9.505, 9.413, 11.024], [4.329, 4.353, 17.823], [7.895, 1.625, 12.617], [5.263, 8.869, 7.694], [9.71, 2.88, 10.998], [1.074, 8.941, 13.65], [6.665, 4.502, 8.842], [5.43, 7.462, 10.932], [1.789, 2.928, 9.268], [0.81, 10.486, 6.155], [1.706, 8.788, 12.164], [8.231, 9.89, 6.289], [1.592, 5.725, 12.384], [8.083, 5.777, 15.448], [5.494, 4.43, 13.531], [3.155, 9.446, 11.994], [0.596, 0.721, 8.541], [8.672, 0.212, 15.871], [9.906, 1.216, 15.675], [3.448, 6.298, 5.68], [4.139, 8.991, 5.39], [0.623, 9.478, 11.171], [3.701, 0.324, 11.297], [8.375, 10.133, 17.392], [2.056, 1.378, 8.859], [5.286, 0.324, 11.305], [1.892, 7.213, 11.806], [2.932, 4.79, 12.336], [6.591, 6.898, 9.993], [4.903, 6.224, 11.87], [9.94, 4.384, 10.425], [7.312, 2.418, 10.231], [1.498, 8.148, 5.261], [10.365, 4.466, 8.848], [8.489, 1.817, 11.123], [6.758, 9.815, 5.63], [2.825, 8.132, 7.471], [6.075, 3.273, 9.729], [8.307, 6.558, 8.141], [2.994, 7.885, 5.864], [4.257, 7.996, 9.935], [2.929, 0.517, 9.884], [4.546, 4.652, 12.188], [8.932, 0.849, 6.68], [9.246, 8.296, 9.875], [9.318, 9.075, 5.362], [3.603, 5.219, 6.941], [0.397, 2.699, 6.933], [4.455, 2.186, 7.328], [5.073, 0.924, 6.491], [5.09, 3.76, 10.949], [0.517, 5.066, 11.387], [5.297, 2.321, 8.727], [10.45, 8.149, 7.47], [1.056, 3.74, 8.041], [6.556, 6.138, 15.892], [9.045, 8.014, 8.3], [8.076, 9.159, 7.722], [2.306, 5.704, 23.432], [5.997, 8.338, 12.15], [9.301, 5.704, 23.428], [9.528, 8.368, 17.366], [5.831, 3.012, 16.07], [4.008, 5.8, 19.332], [0.36, 2.445, 18.29], [7.421, 0.422, 19.263], [9.294, 2.895, 23.488], [2.3, 0.454, 23.438], [0.552, 1.746, 23.066], [0.556, 0.492, 21.482], [9.276, 3.744, 17.803], [9.308, 9.583, 21.968], [9.306, 0.455, 23.439], [0.552, 3.218, 21.679], [4.053, 6.994, 23.064], [3.83, 1.822, 17.539], [5.758, 4.583, 19.882], [5.803, 8.144, 23.491], [7.303, 5.982, 19.373], [5.799, 0.454, 23.424], [4.255, 4.26, 15.604], [7.561, 0.487, 21.481], [2.304, 4.332, 21.96], [9.336, 4.803, 19.698], [2.274, 4.49, 19.681], [2.352, 4.067, 16.276], [5.99, 3.02, 18.197], [5.826, 9.759, 19.86], [9.299, 4.329, 21.962], [7.539, 5.74, 21.482], [0.694, 5.911, 19.445], [4.229, 0.534, 19.234], [8.05, 2.271, 18.489], [5.796, 4.334, 21.964], [2.306, 2.896, 23.488], [8.148, 7.464, 18.395], [2.303, 8.146, 23.49], [9.335, 9.28, 15.323], [2.304, 9.787, 19.804], [7.323, 0.674, 15.117], [7.558, 8.464, 21.679], [3.894, 9.46, 17.538], [5.799, 5.702, 23.442], [9.341, 10.204, 19.81], [4.041, 0.485, 21.476], [0.387, 5.101, 17.605], [5.804, 9.576, 21.961], [5.796, 2.894, 23.488], [3.127, 6.735, 17.516], [4.054, 8.461, 21.671], [5.564, 6.952, 18.856], [4.048, 1.745, 23.058], [2.373, 3.126, 18.103], [4.05, 3.208, 21.663], [5.651, 1.902, 19.82], [7.553, 6.994, 23.066], [0.556, 8.464, 21.669], [0.558, 5.742, 21.477], [7.546, 3.214, 21.669], [0.674, 0.679, 19.372], [0.556, 6.998, 23.06], [2.305, 9.582, 21.962], [4.058, 5.738, 21.48], [2.171, 8.462, 18.241], [6.043, 0.753, 17.753], [0.253, 7.718, 18.804], [7.549, 1.748, 23.06], [9.308, 8.144, 23.491], [2.423, 7.059, 19.809], [7.417, 4.643, 17.932], [1.12, 8.112, 16.337], [5.042, 7.586, 16.794], [3.995, 6.215, 15.091], [2.446, 1.732, 19.595], [1.056, 10.226, 15.457], [6.572, 10.278, 12.902], [0.808, 10.106, 17.678], [8.54, 4.204, 15.638], [5.808, 6.914, 13.873], [7.124, 2.819, 14.352], [2.953, 0.568, 14.898], [9.733, 7.697, 13.896], [1.611, 6.042, 15.913], [3.412, 3.093, 14.266], [9.298, 6.749, 15.984], [5.621, 8.842, 15.004], [5.213, 1.244, 13.912], [5.032, 0.332, 15.987], [7.992, 6.277, 13.866], [8.919, 0.358, 10.572]]}, "notes_on_the_results": {"known_limit": "Where our DFT code holds a lanthanide's 4f shell in the core, it uses pslibrary's PAW files with an added f projector. That projector was set by agreement with VASP, so a repeat in VASP isn't wholly independent. "}, "run_times": ["melt and quench of 2 cells with the learned potential PET-MAD, 64 runs (164 atoms): 2,667 to 5,602 s each on 4 vCPUs (AMD EPYC, Intel Xeon).", "r²SCAN relaxation in our DFT code, 127 runs (164 atoms): 112 to 2,844 s each on 16 vCPUs (AMD EPYC, Intel Xeon).", "HSE06 single point in our DFT code, 4 runs (164 atoms): 563 to 2,771 s each on 16 vCPUs (AMD EPYC, Intel Xeon)."]}